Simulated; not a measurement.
{"formula": "LiCrO3F", "space_group": "C2/m", "property": "band gap", "method": {"name": "HSE06, without phonons or spin–orbit coupling, but for the values that name the coupling", "program": "dft", "known_error": "We have no test on chromates, and in our tests on 35 oxides of other early transition metals with wide gaps, HSE06 lay 1.0 eV above the measured edge of absorption on average."}, "notes": ["The chromate ion also absorbs light below this gap, by an excitation within the ion, so the gap is no edge of absorption.", "Coordinates of k are in the reciprocal axes of the conventional cell."], "caution": "The crystal's structure or ground state is in some doubt; see the notes after the results.", "values": {"band_gap_eV": 4.25, "gap_type": "indirect, but nearly direct", "valence_top_at": "Γ", "conduction_bottom_at": "zone-boundary point k = (0, 0, 0.5)", "least_direct_gap_eV": 4.28, "least_direct_gap_at": "zone-boundary point k = (0, 0, 0.5)", "band_gap_with_spin_orbit_eV": 4.25}, "structure": {"cell": {"a": 8.565, "b": 7.794, "c": 4.904, "beta": 89.67}, "sites": [["Li", "4g", 0, 0.1825, 0], ["Cr", "4i", 0.2864, 0, 0.3303], ["O", "4i", 0.1104, 0, 0.2096], ["O", "8j", 0.1227, 0.332, 0.7652], ["F", "4i", 0.2783, 0, 0.6828]], "relaxed_in": "r²SCAN", "starting_structure": "a calculated one from the Open Quantum Materials Database"}, "ground_state": {"method": "r²SCAN", "program": "dft", "energy_above_hull_meV_per_atom": 52, "band_gap_eV": 3.01, "magnetic_order": "none"}, "notes_on_the_results": {"notes": ["Spin–orbit coupling doesn't change the gap in r²SCAN on this structure, and so is taken not to change HSE06's.", "The remaining notes are on the crystal's structure and ground state.", "The crystal's relaxation moved far from the starting structure."]}, "run_times": {"this_property": ["HSE06 single point (12 atoms, 32 k-points): 12 s on 16 vCPUs (Intel Xeon).", "r²SCAN+SOC single point with band energies (12 atoms, 54 k-points, with a search for the band edges over many further k-points): 10 s on 16 vCPUs (Intel Xeon).", "Together these used 5.9 vCPU-minutes.", "Of these, the runs added for a study of the band edges with spin–orbit coupling (methods run: r²SCAN+SOC) used 2.7 vCPU-minutes.", "A calculation may also rest on runs that weren't added for it."]}}